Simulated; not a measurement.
{"formula": "Ba2InWO6", "space_group": "I4/mmm", "property": "magnetocrystalline anisotropy and orbital moments", "method": {"name": "r²SCAN with spin–orbit coupling", "program": "dft", "known_error": "Our tests hardly cover such a crystal, and so don't give its error."}, "notes": ["In the calculated order, spins are opposed in half of the W–W pairs at 5.84 Å and in all at 5.90 Å. The real crystal's pattern can be another.", "With 4d and 5d ions we have set three insulators against measurements, whose sizes are uncertain by a factor of two or three. For SrRu₂O₆ and NaOsO₃ r²SCAN gave the measured easy axis, but a smaller size, by up to about five times, or fifteen with canting left out. For (NH₄)₂ReF₆, with rubidium standing in for its ammonium, it gave about twice the size that a powder's susceptibility suggests, and the other sign.", "The finest k-mesh has 245 points, with a smearing of 0.05 eV.", "The anisotropy is for 0 K, and includes the dipolar energy.", "An element's sites are numbered as they come in the structure.", "The remaining notes are on the crystal's structure and ground state.", "The gap in r²SCAN+U may be too narrow, but a U on Mo or W can also open a gap in a crystal that is really a metal.", "The magnetic orders were compared without spin–orbit coupling, which is strong on W, and can change which is lowest.", "r²SCAN+U can choose the wrong magnetic order, or give one to a crystal that really has none.", "A U can give moments to a compound with one d electron that really has none, as it does the metal SrVO₃, and VO₂, whose ions really pair."], "caution": "Some of these results are doubtful; see the notes after them.", "structure": {"cell": {"a": 5.896, "c": 8.173}, "sites": [["Ba", "4d", 0, 0.5, 0.25], ["In", "2a", 0, 0, 0], ["W", "2b", 0, 0, 0.5], ["O", "4e", 0, 0, 0.2661], ["O", "8h", 0.2577, 0.2577, 0]], "relaxed_in": "r²SCAN+U (U = 3 eV on W)", "starting_structure": "a calculated one from the Alexandria database"}, "values": {"anisotropy_constant_MJ_per_m3": -7.2, "anisotropy_energy_meV_per_magnetic_atom": -6.4, "easy_plane_at_right_angles_to": "c", "direction_is_clear_of_the_known_error": null}, "ground_state": {"method": "r²SCAN+U", "program": "dft", "energy_above_hull_meV_per_atom": 22, "magnetic_order": "antiferromagnetic"}, "notes_on_the_results": {"notes": ["These values may be far off, even in sign, since it is an insulator whose W has 1 of one spin's d orbitals, and none of the other's, over 80% full.", "The anisotropy is from self-consistent runs with spin–orbit coupling, since second variation fails for it. In r²SCAN, without the coupling, the spin moments within atomic spheres are W ±0.39, O2 ±0.04 μB. This calculation leaves out the U, so its moments and gap differ from the ground state's. Without spin–orbit coupling, and on a rough k-mesh, the gap is about 0.3 eV. With the coupling, the narrowest in the self-consistent runs is 0.33 eV.", "The spins come out lying in the plane at right angles to c. Along c they cost 6.38 meV per magnetic atom more, so K = −7.20 MJ/m³. Within the plane, [110] is easier than [1 −1 0] by 0.65 meV per magnetic atom. The order has less symmetry than the crystal, and this is for the domain whose spins are reversed by the shortest step along [1 −1 1] and kept by that along [111].", "No orbital moments are given, since they come from second variation, which fails for this crystal."]}, "run_times": {"this_property": ["r²SCAN single point with force-theorem magnetic anisotropy, stopped by an error (20 atoms, 32 k-points, spin-polarised): 34 s on 16 vCPUs (AMD EPYC).", "r²SCAN single point, 2 runs (20 atoms, spin-polarised): 41 s (32 k-points) and 60 s (64 k-points) on 4 vCPUs (AMD EPYC).", "pymatgen, Ewald sums of magnetic dipoles: 1 s on 4 vCPUs (AMD EPYC).", "r²SCAN+SOC single point, 6 runs (20 atoms): from 92 s (64 k-points) to 4.4 min (245 k-points) on 16 vCPUs (AMD EPYC), summing to 16 min.", "Together these used 4.5 vCPU-hours."]}}